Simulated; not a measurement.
{"formula": "LiEu2RuO6", "space_group": "P2_1/c", "property": "refractive index and optical absorption", "method": {"name": "r²SCAN by independent particles, moved to HSE06's gap, without excitons, local fields, phonons or spin–orbit coupling", "program": "dft", "known_error": "We have no test on magnets, and in our tests on 54 other crystals with direct gaps over 1.2 eV, it missed the refractive index measured below the gap by 3% on average."}, "notes": ["Spin–orbit coupling, which is left out, splits a partly filled f shell, and may change the gap and this spectrum markedly.", "The onsets share the error of HSE06's gap. In our one test on a magnet of a 4d or 5d metal HSE06's gap was about 2 eV wider than the measured one, and in 44 magnetic insulators of 3d metals it missed by 0.7 eV on average.", "The remaining notes are on the crystal's structure and ground state.", "r²SCAN puts Eu's filled 4f levels too high, which narrows the gap of a compound of divalent Eu or closes it, and its volume can be 5% too small. It also binds trivalent Eu too weakly, by about 0.6 eV for each Eu atom beyond its usual error, in our test against measurement.", "Beside the open 4f shell of trivalent Ce, Eu or Yb, the gap in r²SCAN usually opens at the 4f levels, and was 4 to 8 times too narrow in our tests on five oxides.", "r²SCAN can choose the wrong magnetic order, or give one to a crystal that really has none."], "caution": "Some of these results are doubtful; see the notes after them.", "structure": {"cell": {"a": 5.391, "b": 5.669, "c": 9.288, "beta": 125.05}, "sites": [["Li", "2a", 0, 0, 0], ["Eu", "4e", 0.2422, 0.0642, 0.7493], ["Ru", "2d", 0.5, 0, 0.5], ["O", "4e", 0.154, 0.1764, 0.4552], ["O", "4e", 0.2775, 0.7053, 0.4529], ["O", "4e", 0.346, 0.0295, 0.2535]], "relaxed_in": "r²SCAN", "starting_structure": "a calculated one from the Alexandria database"}, "values": {"refractive_index_at_long_wavelengths": 2.5, "electronic_permittivity": 6.23, "refractive_index_at_589_nm": 2.85, "refractive_index_at_589_nm_by_polarisation": {"at 14° from c": 2.66, "along b": 2.68, "at 49° from a": 3.19}, "birefringence_at_long_wavelengths": 0.257, "birefringence_at_589_nm": 0.534, "abbe_number": null, "onset_of_direct_absorption_at_1_per_μm_eV": 2.55, "onset_above_band_gap_eV": 0.03, "onset_of_direct_absorption_at_10_per_μm_eV": 2.59, "direct_absorption_at_589_nm_per_μm": 0, "efficiency_of_an_ideal_solar_cell_0.5_μm_thick_by_direct_absorption_percent": 11.4}, "ground_state": {"method": "r²SCAN", "program": "dft", "energy_above_hull_meV_per_atom": 0, "magnetic_order": "antiferromagnetic"}, "notes_on_the_results": {"notes": ["Every transition is moved up by 2.37 eV, which makes the least direct gap 2.55 eV, as in HSE06. The band gap in HSE06 is 2.52 eV, and without phonons nothing is absorbed between the two.", "The transition across r²SCAN's least direct gap is forbidden or nearly so: its Kane energy 2|p|²/m is under 0.01 eV. No transition at that point up to 3.0 eV higher has a mean Kane energy of 1 eV. But absorption is strong just above that gap, so the transition across the least direct gap doesn't describe the edge.", "The polarisations' onsets lie close together: their spread, from where one reaches 1 per μm to where all do, is 0.02 eV.", "Up to 10 eV, the mean ε₂, smoothed by 0.1 eV, has peaks of 11 at 2.8 eV, 4.7 at 4.4 eV and 5.2 at 8.9 eV.", "The mean index rises by 1.1317 from 656 to 486 nm, for an Abbe number of 1.6, which doesn't count, since the crystal absorbs at or near those wavelengths.", "Sunlight (AM1.5G) offers 5.9 mA/cm² above the band gap of 2.52 eV, of which a film 500 nm thick on a mirror, with no reflection at its front, absorbs 5.6. With only the radiative loss of a perfect absorber with that gap, a film's efficiency would be 11.4%. That is as uncertain as the absorption near the edge.", "The shift exceeds the gap that it corrects, so the strength of the absorption near the edge is uncertain. Where that absorption is strong, the index is uncertain too, even at long wavelengths. In a magnet one shift for all transitions is crude, and those within an ion's own shell, which colour many such crystals, are missing. r²SCAN misplaces the f levels of Eu, so the transitions from or to them are unreliable.", "HSE06 can hold up moments and open a false gap in a compound of a 4d or 5d metal that is really a metal, as many ruthenates and molybdates are.", "The remaining notes are on the crystal's structure and ground state.", "Its Eu has a moment of about 6 μB, which marks it as trivalent, or nearly so. The real trivalent ion has no moment in its ground state, since its orbital moment, which is left out here, cancels its spin. r²SCAN also puts its one empty majority-spin 4f level at or just above the Fermi level, which closes any real gap or makes it far too narrow.", "Against the structure on which the magnetic orders were first compared, the lowest one's relaxation shifts atoms by up to 0.08 Å.", "The ground state leaves out spin–orbit coupling, which is strong on Ru, and can change or remove the moments, and with them the order and any gap."]}, "run_times": {"this_property": ["HSE06 single point with band energies (40 atoms, 18 k-points, bands at 9 k-points, spin-polarised): 1.9 min on 32 vCPUs (Intel Xeon).", "r²SCAN single point with independent-particle optics (40 atoms, 210 k-points, 105-point k-mesh for the optics, 400 bands, k·p interpolation between the k-points, spin-polarised): 11 min on 16 vCPUs (Intel Xeon).", "r²SCAN single point with independent-particle optics (40 atoms, 210 k-points, 1 k-point for the optics, 161 empty bands, spin-polarised): 2.4 min on 16 vCPUs (AMD EPYC).", "Together these used 4.6 vCPU-hours."]}}